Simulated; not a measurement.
{"formula": "La2CuMnSe5", "space_group": "Cmc2_1", "property": "vacancy", "of": {"defect": "La vacancy", "site": ["La", "4a", 0, 0.1151, 0], "charge": 0}, "method": {"name": "r²SCAN supercell, relaxed in a fixed cell", "program": "dft", "known_error": "In 25 pure metals the vacancy's energy was 0.3 eV from the measured one on average and up to 1.1 eV off; no alloy or metallic compound was checked, and of magnetic compounds only two oxides, whose O vacancies were 0.3 and 0.9 eV too high."}, "notes": ["It is in a ferromagnetic supercell of 54 atoms that repeats every 10.7 Å.", "In the compound the chemical potential of La is at most its element's, and wherever it is lower, the vacancy costs less by as much.", "An element's sites are numbered in the order in which the structure lists them.", "The remaining notes are on the crystal's structure and ground state.", "Without a U, r²SCAN can turn an insulating sulfide or selenide with moments into a metal, as r²SCAN did GaV₄S₈ in our tests, though most such metals had no gap in HSE06 either.", "r²SCAN can give a metal moments that are too large, or that the real one lacks, and can choose the wrong order."], "structure": {"cell": {"a": 4.086, "b": 17.574, "c": 11.88}, "sites": [["La", "4a", 0, 0.1151, 0], ["La", "4a", 0, 0.1266, 0.3854], ["Cu", "4a", 0, 0.4326, 0.2441], ["Mn", "4a", 0, 0.1977, 0.6791], ["Se", "4a", 0, 0.0521, 0.643], ["Se", "4a", 0, 0.2886, 0.0289], ["Se", "4a", 0, 0.3053, 0.3362], ["Se", "4a", 0, 0.3503, 0.6895], ["Se", "4a", 0, 0.5005, 0.4187]], "relaxed_in": "r²SCAN", "starting_structure": "a calculated one from the Alexandria database"}, "values": {"formation_energy_with_its_atom_put_in_its_element_eV": 6.58, "the_same_with_no_atom_moved_eV": 7.17, "element_as": "double hcp La (space group P6_3/mmc)", "change_of_net_moment_muB": -2.6}, "ground_state": {"method": "r²SCAN", "program": "dft", "energy_above_hull_meV_per_atom": 41, "magnetic_order": "ferromagnetic"}, "notes_on_the_results": {"notes": ["Of the sites that DFT relaxed, the cheapest is La1.", "Relaxing moves the nearest atoms: 8 Se by between 0.16 Å inwards and 0.21 Å outwards.", "A learned potential (PET-OMat) gave DFT its first guesses, and found no other low minimum by pushing the atoms around this vacancy. Also relaxed: La2, 0.16 eV higher (its largest move is Se's 0.32 Å). That comparison is only on the relaxation's coarser k-points."]}, "run_times": {"this_property": ["The learned potential PET-OMat, relaxations of a supercell with a vacancy (53 atoms, 2 defect positions): 1.9 min on 16 vCPUs (AMD EPYC).", "r²SCAN relaxation in a fixed cell, 4 runs (16 k-points, spin-polarised): from 1.9 min (53 atoms, 5 steps) to 2.9 min (53 atoms, 8 steps) on 16 vCPUs (AMD EPYC), summing to 8.7 min.", "r²SCAN single point, 6 runs (spin-polarised): from 31 s (18 atoms, 48 k-points) to 6.6 min (54 atoms, 128 k-points) on 16 vCPUs (AMD EPYC), summing to 19 min.", "Together these used 7.9 vCPU-hours.", "Its runs, timed or not, include those on the perfect crystal, but not any shared ones behind its element's energy."]}}